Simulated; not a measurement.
{"material": "amorphous Ti₀.₆Nd₀.₄O₁.₈ on InGaP₂", "family": "amorphous insulators on silicon, germanium and other cubic channels", "design": {"channel": "InGaP2", "host": "Ti", "guest": "Nd", "share": 0.4, "nitrogen": 0}, "what": "one periodic stack of amorphous Ti₀.₆Nd₀.₄O₁.₈ and InGaP₂(001), with two interfaces", "formula": "Ga24In24Nd18Ti27O93P40", "method": "A stack is periodic, with two abrupt interfaces on InGaP₂(001), and has no native oxide, interlayer, hydrogen or fixed charge. Both of the channel's faces end in Ga and In. The insulator has just enough extra anions to take the electrons of the faces' cut bonds. The channel is an unstrained, ordered cell of eight atoms, and not a random alloy. The insulator was melted and quenched between the faces by the learned potential PET-MAD, with every mass set to 25 u, under restraints that keep the channel whole, its back bonds free of anions, the anions apart and the film unpolarised. Then r²SCAN relaxed it for up to about eight steps at one k-point, with the channel's inner planes held, and lined up the two sides by the potentials at their atoms. The insulator's edges are medians over 6 cells of the glass alone, which PET-MAD quenched and r²SCAN relaxed. They are from PBE0 with 1/ε∞ of exact exchange, in one snapshot of PET-MAD's zero-point and 300 K vibrations. The channel's edges are HSE06's at r²SCAN's lattice, with the valence edge raised as spin–orbit coupling raises r²SCAN's. The code is our DFT code, but for the channel's lattice and spin–orbit shift and the glass's ε∞, which are VASP's.", "check_against_measurements": {"summary": "This method failed its check, against internal photoemission from one group on 12 channels and photoemission from seven groups on silicon. Between channels, a change in the insulator's conduction edge over the channel's valence edge was 0.68 eV off (root mean square), where 0.5 was allowed and predicting no change gives 0.70. A change of insulator was 0.69 eV off for electrons, against 0.64, and 0.87 for holes, against 0.92. Without silica, both were about twice as far off as predicting no change. Against internal photoemission, the conduction edges of insulators other than silica lay 0.5 eV too low on silicon, on average, and 0.5 eV too high on germanium. Barriers for holes were 0.7 eV too high on average, and Al₂O₃'s and HfO₂'s on silicon 0.9 to 2.3 eV too high. Nine of the alloy channels weren't compared, SiGe among them. The channel's gap, which the barrier for electrons subtracts, is unchecked, as are the density, the permittivity and the bonds.", "properties": {}}, "known_limit": "Where our DFT code holds a lanthanide's 4f shell in the core, it uses pslibrary's PAW files with an added f projector. That projector was set by agreement with VASP, so a repeat in VASP isn't wholly independent.", "caveats": ["The potential feels no long-range field, and it sets where the ions near the interface end up, and so the interface's dipole. Melting eight pairs again in r²SCAN moved their mean barriers by up to 0.7 eV, and the standard errors leave that out.", "A stack has a gap if r²SCAN gives it over 0.3 eV at its one k-point. The others are averaged in, and the mean is unsound if they are the majority.", "The learned potential treated Nd as La. DFT has Nd with its 4f shell in the core, so the edges leave out any 4f levels.", "By our own rule, a cell is partly crystallised if its cations' strongest Bragg peak is over half a perfect crystal's. Glassy ones have 0.15 to 0.4 of it, and some lie between.", "The hybrid's gaps of these glasses can miss those of real films by about 2 eV either way. Silica's is 9.9 eV against a measured 8.9 (Afanas'ev and Stesmans, 2000)."], "this_stack": {"electron_barrier_ev": 1.164, "hole_barrier_ev": 2.132, "r2scan_gap_at_one_k_point_ev": 2.061}, "mean_of_all_stacks": {"electron_barrier_ev": 1.099, "hole_barrier_ev": 2.197, "percent_with_a_gap": 100.0}, "partly_crystallised": false, "strongest_bragg_peak_of_the_cations": 0.181, "mean_atom_of_the_channel_faces": {"bonds_to_insulator_anions": 2.062, "bonds_to_insulator_cations": 0.062, "bonds_along_the_face": 0.0, "share_with_under_four_bonds": 0.0}, "largest_force_left_ev_angstrom": 0.142, "quench_ps": 14.4, "structure_from_learned_potential": {"lattice_angstrom": [[11.355, 0.0, 0.0], [0.0, 11.355, 0.0], [0.0, 0.0, 31.808]], "sites_fractional": [["Ga", 0.9778, 0.9981, 0.4446], ["In", 0.2809, 0.2706, 0.4463], ["Ga", 0.9975, 0.4918, 0.4429], ["In", 0.2071, 0.7154, 0.4427], ["Ga", 0.5148, 0.0165, 0.4394], ["In", 0.7349, 0.2522, 0.4506], ["Ga", 0.493, 0.5006, 0.4418], ["In", 0.7685, 0.7659, 0.4535], ["P", 0.1207, 0.3679, 0.4026], ["P", 0.3864, 0.1278, 0.3984], ["P", 0.1034, 0.8746, 0.4023], ["P", 0.3798, 0.6329, 0.4015], ["P", 0.6152, 0.3768, 0.4002], ["P", 0.8811, 0.1387, 0.4038], ["P", 0.6228, 0.869, 0.4025], ["P", 0.8829, 0.6298, 0.4038], ["Ga", 0.0017, 0.2506, 0.3573], ["In", 0.2473, 0.9973, 0.3577], ["Ga", 0.9958, 0.7496, 0.3563], ["In", 0.2503, 0.4991, 0.3567], ["Ga", 0.5027, 0.2519, 0.3555], ["In", 0.7527, 0.0024, 0.3581], ["Ga", 0.5015, 0.7528, 0.3572], ["In", 0.7511, 0.5026, 0.3575], ["P", 0.1144, 0.125, 0.3124], ["P", 0.3856, 0.375, 0.3124], ["P", 0.1144, 0.625, 0.3124], ["P", 0.3856, 0.875, 0.3124], ["P", 0.6144, 0.125, 0.3124], ["P", 0.8856, 0.375, 0.3124], ["P", 0.6144, 0.625, 0.3124], ["P", 0.8856, 0.875, 0.3124], ["Ga", 0.0, 0.0, 0.2677], ["In", 0.25, 0.25, 0.2677], ["Ga", 0.0, 0.5, 0.2677], ["In", 0.25, 0.75, 0.2677], ["Ga", 0.5, 0.0, 0.2677], ["In", 0.75, 0.25, 0.2677], ["Ga", 0.5, 0.5, 0.2677], ["In", 0.75, 0.75, 0.2677], ["P", 0.1144, 0.375, 0.2231], ["P", 0.3856, 0.125, 0.2231], ["P", 0.1144, 0.875, 0.2231], ["P", 0.3856, 0.625, 0.2231], ["P", 0.6144, 0.375, 0.2231], ["P", 0.8856, 0.125, 0.2231], ["P", 0.6144, 0.875, 0.2231], ["P", 0.8856, 0.625, 0.2231], ["Ga", 0.0, 0.25, 0.1785], ["In", 0.25, 0.0, 0.1785], ["Ga", 0.0, 0.75, 0.1785], ["In", 0.25, 0.5, 0.1785], ["Ga", 0.5, 0.25, 0.1785], ["In", 0.75, 0.0, 0.1785], ["Ga", 0.5, 0.75, 0.1785], ["In", 0.75, 0.5, 0.1785], ["P", 0.1144, 0.125, 0.1339], ["P", 0.3856, 0.375, 0.1339], ["P", 0.1144, 0.625, 0.1339], ["P", 0.3856, 0.875, 0.1339], ["P", 0.6144, 0.125, 0.1339], ["P", 0.8856, 0.375, 0.1339], ["P", 0.6144, 0.625, 0.1339], ["P", 0.8856, 0.875, 0.1339], ["Ga", 0.002, 0.0003, 0.089], ["In", 0.2507, 0.2498, 0.0878], ["Ga", 0.0005, 0.4987, 0.0906], ["In", 0.2492, 0.7511, 0.0875], ["Ga", 0.5056, 0.9965, 0.0918], ["In", 0.7546, 0.2449, 0.0882], ["Ga", 0.4906, 0.5053, 0.0901], ["In", 0.7518, 0.7482, 0.0899], ["P", 0.1049, 0.3731, 0.0435], ["P", 0.3984, 0.1205, 0.0482], ["P", 0.1199, 0.8867, 0.0428], ["P", 0.377, 0.6208, 0.0402], ["P", 0.6152, 0.3852, 0.0511], ["P", 0.8885, 0.1166, 0.0415], ["P", 0.6152, 0.8732, 0.0444], ["P", 0.9011, 0.6346, 0.0458], ["Ga", 0.9718, 0.2701, 0.9976], ["In", 0.2727, 0.9988, 0.0006], ["Ga", 0.0153, 0.7565, 0.9978], ["In", 0.205, 0.5209, 0.9972], ["Ga", 0.5098, 0.2563, 0.0094], ["In", 0.7774, 0.9632, 0.0004], ["Ga", 0.4836, 0.7697, 0.0012], ["In", 0.7566, 0.5084, 0.0112], ["O", 0.1343, 0.6745, 0.9692], ["Nd", 0.4854, 0.2872, 0.5287], ["O", 0.2271, 0.5272, 0.5478], ["Ti", 0.6486, 0.7886, 0.6332], ["O", 0.5723, 0.5781, 0.4839], ["Nd", 0.7949, 0.5293, 0.8348], ["O", 0.728, 0.7516, 0.5184], ["Ti", 0.3694, 0.8359, 0.5186], ["O", 0.7027, 0.4469, 0.7056], ["O", 0.0964, 0.0068, 0.7086], ["O", 0.915, 0.089, 0.8612], ["Nd", 0.4578, 0.9536, 0.7129], ["Ti", 0.303, 0.4586, 0.5944], ["O", 0.8494, 0.9905, 0.5603], ["Ti", 0.1099, 0.6266, 0.5337], ["Ti", 0.2947, 0.2818, 0.9479], ["Nd", 0.7377, 0.2106, 0.7166], ["O", 0.0178, 0.8783, 0.8774], ["O", 0.3795, 0.1476, 0.7218], ["Ti", 0.1985, 0.5668, 0.8089], ["O", 0.1612, 0.3272, 0.697], ["O", 0.624, 0.6691, 0.597], ["Ti", 0.1178, 0.3239, 0.7503], ["O", 0.0563, 0.0295, 0.495], ["Ti", 0.849, 0.6705, 0.5509], ["Ti", 0.5508, 0.0514, 0.6205], ["O", 0.4273, 0.7827, 0.8573], ["Ti", 0.8356, 0.403, 0.5283], ["Nd", 0.6699, 0.977, 0.5273], ["O", 0.5611, 0.2904, 0.7496], ["O", 0.6117, 0.9161, 0.5947], ["O", 0.8787, 0.746, 0.7216], ["Nd", 0.3241, 0.7942, 0.6187], ["O", 0.04, 0.0018, 0.7956], ["O", 0.907, 0.3169, 0.5665], ["O", 0.7657, 0.8969, 0.6564], ["O", 0.8566, 0.0093, 0.7253], ["O", 0.2297, 0.7578, 0.5056], ["O", 0.3629, 0.5975, 0.6266], ["O", 0.3117, 0.6653, 0.7899], ["Nd", 0.5954, 0.7847, 0.8091], ["O", 0.6364, 0.4478, 0.8776], ["Ti", 0.763, 0.0874, 0.8388], ["O", 0.8677, 0.5535, 0.7587], ["O", 0.5692, 0.1375, 0.5734], ["O", 0.4002, 0.4126, 0.7744], ["O", 0.5379, 0.7068, 0.9509], ["O", 0.3986, 0.3463, 0.9828], ["Nd", 0.9429, 0.0293, 0.6298], ["Nd", 0.0761, 0.3315, 0.8842], ["O", 0.6889, 0.974, 0.9408], ["O", 0.0216, 0.8457, 0.6564], ["Ti", 0.7786, 0.8709, 0.7115], ["O", 0.0951, 0.7744, 0.7571], ["Nd", 0.8095, 0.8341, 0.9018], ["O", 0.2362, 0.4594, 0.8466], ["O", 0.8315, 0.3509, 0.9938], ["O", 0.3664, 0.8593, 0.9739], ["Nd", 0.9913, 0.3475, 0.6308], ["O", 0.4381, 0.5545, 0.9009], ["O", 0.1011, 0.5877, 0.4725], ["Ti", 0.3279, 0.1039, 0.8617], ["O", 0.8878, 0.3838, 0.8679], ["O", 0.3247, 0.2983, 0.5797], ["O", 0.6102, 0.0922, 0.6721], ["O", 0.1167, 0.6935, 0.5925], ["Ti", 0.5966, 0.59, 0.9134], ["O", 0.7442, 0.5335, 0.5477], ["O", 0.2492, 0.9587, 0.8435], ["O", 0.9236, 0.5521, 0.6629], ["O", 0.8913, 0.8373, 0.9714], ["Nd", 0.7684, 0.3251, 0.9237], ["O", 0.1924, 0.4073, 0.9431], ["O", 0.6148, 0.1128, 0.4707], ["O", 0.3993, 0.3854, 0.6543], ["Nd", 0.2919, 0.2142, 0.6529], ["O", 0.2802, 0.8541, 0.691], ["Ti", 0.8082, 0.5758, 0.7022], ["O", 0.855, 0.9228, 0.4738], ["O", 0.8711, 0.7208, 0.6031], ["O", 0.8753, 0.2052, 0.6619], ["Nd", 0.274, 0.5224, 0.6955], ["O", 0.9338, 0.6543, 0.8929], ["Ti", 0.5497, 0.4613, 0.7495], ["Ti", 0.1289, 0.8318, 0.7036], ["Nd", 0.4427, 0.4066, 0.8515], ["Nd", 0.1987, 0.1061, 0.5515], ["O", 0.5836, 0.1917, 0.9613], ["Ti", 0.3996, 0.2423, 0.766], ["Ti", 0.0159, 0.6928, 0.636], ["O", 0.0706, 0.9523, 0.5741], ["O", 0.4571, 0.7276, 0.5449], ["Ti", 0.9726, 0.9251, 0.5316], ["O", 0.0339, 0.597, 0.816], ["O", 0.3123, 0.183, 0.5008], ["O", 0.4037, 0.391, 0.4688], ["O", 0.3225, 0.9307, 0.5596], ["O", 0.1501, 0.4836, 0.76], ["O", 0.3455, 0.2584, 0.893], ["O", 0.499, 0.4812, 0.5648], ["Ti", 0.0275, 0.7219, 0.8576], ["O", 0.8868, 0.7564, 0.8154], ["O", 0.1786, 0.4442, 0.6275], ["Ti", 0.9974, 0.0667, 0.7462], ["O", 0.6777, 0.6849, 0.8744], ["O", 0.4805, 0.554, 0.7113], ["O", 0.2286, 0.249, 0.7773], ["O", 0.9744, 0.7601, 0.5246], ["O", 0.1072, 0.1711, 0.6168], ["O", 0.9675, 0.5463, 0.5437], ["Ti", 0.062, 0.0186, 0.8508], ["Ti", 0.5839, 0.0827, 0.92], ["O", 0.6683, 0.1658, 0.8806], ["O", 0.7062, 0.9363, 0.8439], ["Ti", 0.9571, 0.6912, 0.7705], ["O", 0.3978, 0.0322, 0.6357], ["O", 0.4399, 0.0399, 0.8973], ["O", 0.8959, 0.4005, 0.4732], ["O", 0.982, 0.2279, 0.7505], ["O", 0.6101, 0.549, 0.7921], ["O", 0.7029, 0.5233, 0.9499], ["O", 0.7004, 0.6739, 0.6774], ["O", 0.1579, 0.1435, 0.8677], ["O", 0.2334, 0.1438, 0.9637], ["O", 0.707, 0.3113, 0.5117], ["O", 0.4203, 0.877, 0.782], ["Nd", 0.5573, 0.5145, 0.6438], ["O", 0.4628, 0.9224, 0.4836], ["Ti", 0.5763, 0.6055, 0.5401], ["O", 0.1346, 0.6736, 0.6788], ["Ti", 0.3168, 0.8152, 0.8197], ["O", 0.9779, 0.2555, 0.9403], ["O", 0.7536, 0.1484, 0.7894], ["O", 0.1934, 0.7112, 0.8578], ["Nd", 0.3247, 0.7177, 0.9196], ["O", 0.6458, 0.8717, 0.7421], ["O", 0.5087, 0.8094, 0.6584], ["O", 0.4148, 0.169, 0.8185]]}, "structure_after_r2scan": {"lattice_angstrom": [[11.355, 0.0, 0.0], [0.0, 11.355, 0.0], [0.0, 0.0, 31.808]], "sites_fractional": [["Ga", 0.9791, 0.0013, 0.4455], ["In", 0.2839, 0.2654, 0.4479], ["Ga", 0.9964, 0.4889, 0.443], ["In", 0.2083, 0.7154, 0.4416], ["Ga", 0.5145, 0.0151, 0.4432], ["In", 0.7343, 0.2516, 0.4516], ["Ga", 0.4917, 0.4973, 0.4439], ["In", 0.7695, 0.7709, 0.4536], ["P", 0.1217, 0.3641, 0.4036], ["P", 0.3892, 0.1252, 0.399], ["P", 0.1027, 0.8754, 0.4026], ["P", 0.381, 0.6306, 0.4019], ["P", 0.6143, 0.3757, 0.4008], ["P", 0.8808, 0.1397, 0.404], ["P", 0.6208, 0.8702, 0.4033], ["P", 0.8825, 0.6302, 0.4044], ["Ga", 0.0018, 0.2505, 0.3573], ["In", 0.2476, 0.9973, 0.3581], ["Ga", 0.9957, 0.7493, 0.3567], ["In", 0.2497, 0.4975, 0.3575], ["Ga", 0.5026, 0.2512, 0.356], ["In", 0.752, 0.0018, 0.3587], ["Ga", 0.5016, 0.7523, 0.3575], ["In", 0.7507, 0.5022, 0.3582], ["P", 0.1144, 0.125, 0.3124], ["P", 0.3856, 0.375, 0.3124], ["P", 0.1144, 0.625, 0.3124], ["P", 0.3856, 0.875, 0.3124], ["P", 0.6144, 0.125, 0.3124], ["P", 0.8856, 0.375, 0.3124], ["P", 0.6144, 0.625, 0.3124], ["P", 0.8856, 0.875, 0.3124], ["Ga", 0.0, 0.0, 0.2677], ["In", 0.25, 0.25, 0.2677], ["Ga", 0.0, 0.5, 0.2677], ["In", 0.25, 0.75, 0.2677], ["Ga", 0.5, 0.0, 0.2677], ["In", 0.75, 0.25, 0.2677], ["Ga", 0.5, 0.5, 0.2677], ["In", 0.75, 0.75, 0.2677], ["P", 0.1144, 0.375, 0.2231], ["P", 0.3856, 0.125, 0.2231], ["P", 0.1144, 0.875, 0.2231], ["P", 0.3856, 0.625, 0.2231], ["P", 0.6144, 0.375, 0.2231], ["P", 0.8856, 0.125, 0.2231], ["P", 0.6144, 0.875, 0.2231], ["P", 0.8856, 0.625, 0.2231], ["Ga", 0.0, 0.25, 0.1785], ["In", 0.25, 0.0, 0.1785], ["Ga", 0.0, 0.75, 0.1785], ["In", 0.25, 0.5, 0.1785], ["Ga", 0.5, 0.25, 0.1785], ["In", 0.75, 0.0, 0.1785], ["Ga", 0.5, 0.75, 0.1785], ["In", 0.75, 0.5, 0.1785], ["P", 0.1144, 0.125, 0.1339], ["P", 0.3856, 0.375, 0.1339], ["P", 0.1144, 0.625, 0.1339], ["P", 0.3856, 0.875, 0.1339], ["P", 0.6144, 0.125, 0.1339], ["P", 0.8856, 0.375, 0.1339], ["P", 0.6144, 0.625, 0.1339], ["P", 0.8856, 0.875, 0.1339], ["Ga", 0.0009, 0.0008, 0.0885], ["In", 0.2502, 0.2504, 0.087], ["Ga", 0.9999, 0.4987, 0.0895], ["In", 0.2502, 0.7494, 0.0869], ["Ga", 0.5065, 0.996, 0.0913], ["In", 0.754, 0.2451, 0.0877], ["Ga", 0.49, 0.5054, 0.0897], ["In", 0.7524, 0.7484, 0.0893], ["P", 0.101, 0.3706, 0.0421], ["P", 0.4003, 0.1208, 0.0477], ["P", 0.1176, 0.8837, 0.043], ["P", 0.3778, 0.6194, 0.0391], ["P", 0.6134, 0.3845, 0.0504], ["P", 0.8871, 0.1167, 0.0403], ["P", 0.6176, 0.8748, 0.0435], ["P", 0.901, 0.6355, 0.0442], ["Ga", 0.9634, 0.2695, 0.9943], ["In", 0.2703, 0.9972, 0.0019], ["Ga", 0.0175, 0.7553, 0.9951], ["In", 0.2053, 0.5171, 0.9961], ["Ga", 0.5097, 0.2572, 0.0071], ["In", 0.7813, 0.9599, 0.9978], ["Ga", 0.4845, 0.7713, 0.0008], ["In", 0.7532, 0.5093, 0.01], ["O", 0.1407, 0.6741, 0.9684], ["Nd", 0.4909, 0.2711, 0.528], ["O", 0.229, 0.5162, 0.544], ["Ti", 0.6486, 0.7776, 0.6338], ["O", 0.5661, 0.5814, 0.4853], ["Nd", 0.7882, 0.545, 0.8326], ["O", 0.7304, 0.7598, 0.5186], ["Ti", 0.373, 0.8278, 0.5208], ["O", 0.7362, 0.4228, 0.6885], ["O", 0.0868, 0.0112, 0.6983], ["O", 0.926, 0.1182, 0.8471], ["Nd", 0.4619, 0.9501, 0.712], ["Ti", 0.3076, 0.4463, 0.5892], ["O", 0.8536, 0.9912, 0.5618], ["Ti", 0.1139, 0.6216, 0.5313], ["Ti", 0.2826, 0.2755, 0.9495], ["Nd", 0.7386, 0.215, 0.7122], ["O", 0.0032, 0.8946, 0.8659], ["O", 0.3961, 0.1456, 0.7244], ["Ti", 0.2146, 0.5445, 0.802], ["O", 0.1555, 0.318, 0.6909], ["O", 0.6184, 0.6559, 0.5981], ["Ti", 0.1148, 0.3247, 0.7442], ["O", 0.0598, 0.0318, 0.496], ["Ti", 0.8517, 0.6713, 0.5478], ["Ti", 0.5602, 0.0459, 0.6205], ["O", 0.4352, 0.7887, 0.8591], ["Ti", 0.8322, 0.4042, 0.5279], ["Nd", 0.6759, 0.9734, 0.5286], ["O", 0.5476, 0.3306, 0.7492], ["O", 0.6149, 0.9071, 0.5949], ["O", 0.869, 0.7374, 0.7207], ["Nd", 0.3271, 0.781, 0.6199], ["O", 0.0669, 0.0144, 0.7872], ["O", 0.8968, 0.3228, 0.5688], ["O", 0.7661, 0.8863, 0.6577], ["O", 0.8531, 0.0093, 0.7295], ["O", 0.2341, 0.7536, 0.5045], ["O", 0.3647, 0.5831, 0.6234], ["O", 0.3051, 0.6713, 0.7954], ["Nd", 0.5986, 0.7984, 0.8098], ["O", 0.6285, 0.4577, 0.8741], ["Ti", 0.7661, 0.1016, 0.8335], ["O", 0.8756, 0.5401, 0.7556], ["O", 0.581, 0.13, 0.573], ["O", 0.3828, 0.4383, 0.7867], ["O", 0.5411, 0.7143, 0.9502], ["O", 0.3858, 0.3407, 0.9849], ["Nd", 0.9529, 0.0215, 0.6288], ["Nd", 0.0659, 0.3338, 0.8834], ["O", 0.6977, 0.9772, 0.9379], ["O", 0.0147, 0.8362, 0.6547], ["Ti", 0.7799, 0.8705, 0.713], ["O", 0.0888, 0.7779, 0.7488], ["Nd", 0.8172, 0.839, 0.8975], ["O", 0.2232, 0.456, 0.8489], ["O", 0.8275, 0.3555, 0.9903], ["O", 0.3646, 0.8595, 0.9748], ["Nd", 0.9939, 0.3345, 0.6303], ["O", 0.4329, 0.5587, 0.9045], ["O", 0.1032, 0.5861, 0.4704], ["Ti", 0.3321, 0.1092, 0.8616], ["O", 0.8845, 0.4022, 0.8673], ["O", 0.3281, 0.2821, 0.578], ["O", 0.6184, 0.0901, 0.6727], ["O", 0.1235, 0.6909, 0.5877], ["Ti", 0.5945, 0.5982, 0.9121], ["O", 0.7432, 0.5377, 0.5445], ["O", 0.2576, 0.9717, 0.8424], ["O", 0.9472, 0.5497, 0.6608], ["O", 0.8961, 0.838, 0.9679], ["Nd", 0.7645, 0.3376, 0.9202], ["O", 0.1811, 0.4005, 0.9423], ["O", 0.6127, 0.1139, 0.4746], ["O", 0.3997, 0.3726, 0.6532], ["Nd", 0.2942, 0.2066, 0.65], ["O", 0.2849, 0.8707, 0.6877], ["Ti", 0.8176, 0.5607, 0.6971], ["O", 0.8546, 0.9289, 0.4746], ["O", 0.8743, 0.714, 0.6009], ["O", 0.8866, 0.1903, 0.6637], ["Nd", 0.264, 0.5105, 0.6846], ["O", 0.9431, 0.6693, 0.8898], ["Ti", 0.5152, 0.4899, 0.7575], ["Ti", 0.1332, 0.8353, 0.6981], ["Nd", 0.4295, 0.4054, 0.8591], ["Nd", 0.2044, 0.0939, 0.5507], ["O", 0.5881, 0.1993, 0.9588], ["Ti", 0.4013, 0.2493, 0.7657], ["Ti", 0.0213, 0.6874, 0.6315], ["O", 0.0743, 0.9449, 0.5739], ["O", 0.4498, 0.7158, 0.549], ["Ti", 0.9745, 0.9251, 0.5315], ["O", 0.0623, 0.611, 0.8116], ["O", 0.3226, 0.167, 0.4999], ["O", 0.4086, 0.3827, 0.4708], ["O", 0.3208, 0.9201, 0.5622], ["O", 0.1524, 0.4839, 0.7511], ["O", 0.3502, 0.2545, 0.8973], ["O", 0.5006, 0.4634, 0.5648], ["Ti", 0.0384, 0.7321, 0.8537], ["O", 0.8827, 0.74, 0.811], ["O", 0.1794, 0.4331, 0.6218], ["Ti", 0.9993, 0.0706, 0.7397], ["O", 0.6835, 0.6935, 0.8737], ["O", 0.462, 0.5514, 0.7099], ["O", 0.2342, 0.2587, 0.7703], ["O", 0.9764, 0.7611, 0.5218], ["O", 0.1108, 0.1668, 0.6133], ["O", 0.968, 0.5458, 0.5396], ["Ti", 0.0658, 0.0342, 0.8431], ["Ti", 0.5949, 0.0888, 0.9177], ["O", 0.6816, 0.1744, 0.8792], ["O", 0.7198, 0.9476, 0.8411], ["Ti", 0.9604, 0.6814, 0.7664], ["O", 0.4073, 0.036, 0.6358], ["O", 0.4533, 0.0454, 0.8944], ["O", 0.8948, 0.3952, 0.4728], ["O", 0.9801, 0.2317, 0.7479], ["O", 0.6111, 0.5855, 0.7892], ["O", 0.6945, 0.5236, 0.9487], ["O", 0.6995, 0.6516, 0.6746], ["O", 0.1619, 0.1558, 0.8645], ["O", 0.2217, 0.136, 0.9634], ["O", 0.7007, 0.3158, 0.5118], ["O", 0.423, 0.8784, 0.782], ["Nd", 0.5575, 0.5036, 0.6453], ["O", 0.4733, 0.9157, 0.4879], ["Ti", 0.5715, 0.594, 0.5421], ["O", 0.1607, 0.6845, 0.6695], ["Ti", 0.3228, 0.8215, 0.8227], ["O", 0.9639, 0.2516, 0.937], ["O", 0.731, 0.1614, 0.7852], ["O", 0.1964, 0.7476, 0.8659], ["Nd", 0.3253, 0.7234, 0.9212], ["O", 0.6423, 0.8677, 0.7411], ["O", 0.5097, 0.8031, 0.6588], ["O", 0.4156, 0.1869, 0.8194]]}, "definitions": "The barrier for holes is the channel's valence edge less the insulator's, and that for electrons is the insulator's conduction edge less the channel's. By our own rule, the glass's valence edge passes over one filled level for every 20 anions, which in oxides usually puts it 0.2 to 0.7 eV under the highest, and with nitrogen can put it further. Its conduction edge passes over up to as many empty levels that are spread over fewer than ten atoms.", "run_times": ["r²SCAN and HSE06 on the channel's crystal in our DFT code (8 atoms): 85 s on 16 vCPUs (Intel Xeon).", "melt, quench and vibrations of the glass with PET-MAD, 6 runs (98 atoms): 1,600 to 2,170 s each on 4 vCPUs (AMD EPYC).", "r²SCAN relaxation of the glass in our DFT code, 6 runs (98 atoms): 562 to 1,121 s each on 16 vCPUs (Intel Xeon).", "levels of the glass in our DFT code, once with HSE06 and twice with dielectric-dependent PBE0, 6 runs (98 atoms): 408 to 662 s each on 16 vCPUs (Intel Xeon).", "melt and quench of the insulator on the channel with PET-MAD, 10 runs (226 atoms): 522 to 1,366 s each on 16 vCPUs (AMD EPYC, Intel Xeon).", "r²SCAN relaxation of the stack in our DFT code, 10 runs (226 atoms): 330 to 969 s each on 16 vCPUs (AMD EPYC, Intel Xeon)."]}